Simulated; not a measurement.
{"formula": "Ba6Al4(B6O13)(B6O14)(BO3)2", "space_group": "P-1", "property": "relaxed structure and ground state", "method": {"name": "r²SCAN+rVV10", "program": "dft", "in_general": "The crystal is relaxed with density functional theory in a plane-wave PAW code, using r²SCAN+rVV10, with spin. That is r²SCAN, a meta-GGA functional, with the nonlocal rVV10 term for dispersion forces. DFT starts from a learned potential's guess (PET-MAD or PET-OMat) where that lies near the starting structure, and from the starting structure too where the guess goes far. A few collinear magnetic orders are tried wherever a moment survives, and the relaxation keeps the starting symmetry unless such an order lowers it. All this is at 0 K, for perfectly ordered crystals, without zero-point energy, spin–orbit coupling or a Hubbard U."}, "structure": {"cell": {"a": 6.994, "b": 13.835, "c": 14.7, "alpha": 86.36, "beta": 89.05, "gamma": 83.25}, "sites": [["Ba", "2i", 0.0425, 0.1474, 0.2429], ["Ba", "2i", 0.0501, 0.6411, 0.2419], ["Ba", "2i", 0.2104, 0.9062, 0.4534], ["Ba", "2i", 0.2175, 0.4095, 0.4529], ["Ba", "2i", 0.427, 0.8876, 0.1747], ["Ba", "2i", 0.439, 0.3918, 0.1711], ["Al", "2i", 0.0494, 0.593, 0.9661], ["Al", "2i", 0.0613, 0.177, 0.9575], ["Al", "2i", 0.2806, 0.6423, 0.627], ["Al", "2i", 0.2882, 0.1412, 0.6278], ["B", "2i", -0.0021, 0.6093, 0.7708], ["B", "2i", 0.0099, 0.1141, 0.7735], ["B", "2i", 0.153, 0.6733, 0.4451], ["B", "2i", 0.1579, 0.1718, 0.4468], ["B", "2i", 0.2314, 0.3652, 0.9332], ["B", "2i", 0.2529, 0.8637, 0.9239], ["B", "2i", 0.4154, 0.4456, 0.6473], ["B", "2i", 0.4193, 0.1169, 0.0347], ["B", "2i", 0.4237, 0.628, 0.0344], ["B", "2i", 0.4287, 0.9444, 0.6469], ["B", "2i", 0.425, 0.7252, 0.3391], ["B", "2i", 0.4268, 0.2284, 0.3388], ["B", "2i", 0.4767, 0.3723, 0.8032], ["B", "2i", 0.496, 0.1265, 0.1999], ["O", "2i", 0.0499, 0.3644, 0.1409], ["O", "2i", 0.0496, 0.8463, 0.143], ["O", "2i", 0.0677, 0.8587, 0.946], ["O", "2i", 0.0681, 0.5952, 0.425], ["O", "2i", 0.0771, 0.0935, 0.4233], ["O", "2i", 0.0788, 0.3022, 0.9635], ["O", "2i", 0.0919, 0.9502, 0.2628], ["O", "2i", 0.107, 0.4505, 0.2709], ["O", "2i", 0.1198, 0.4607, 0.9505], ["O", "2i", 0.146, 0.6548, 0.728], ["O", "2i", 0.1667, 0.1519, 0.7322], ["O", "2i", 0.1648, 0.1993, 0.5353], ["O", "2i", 0.1708, 0.7035, 0.532], ["O", "2i", 0.2222, 0.7317, 0.3731], ["O", "2i", 0.2298, 0.2332, 0.3783], ["O", "2i", 0.2862, 0.6275, 0.9711], ["O", "2i", 0.2957, 0.115, 0.9654], ["O", "2i", 0.2934, 0.3492, 0.841], ["O", "2i", 0.3096, 0.8604, 0.8347], ["O", "2i", 0.3417, 0.5225, 0.5916], ["O", "2i", 0.35, 0.0211, 0.5928], ["O", "2i", 0.3712, 0.1031, 0.1246], ["O", "2i", 0.3937, 0.5996, 0.1248], ["O", "2i", 0.3899, 0.8726, 0.9897], ["O", "2i", 0.3996, 0.3467, 0.9946], ["O", "2i", 0.4057, 0.2115, 0.2407], ["O", "2i", 0.4165, 0.7079, 0.2414], ["O", "2i", 0.4461, 0.853, 0.615], ["O", "2i", 0.4552, 0.3563, 0.6114], ["O", "2i", 0.4477, 0.4586, 0.7374], ["O", "2i", 0.4895, 0.9584, 0.7336], ["O", "2i", 0.493, 0.8176, 0.3519], ["O", "2i", 0.5011, 0.68, 0.652]], "relaxed_in": "r²SCAN+rVV10", "starting_structure": "a measured one from the Crystallography Open Database", "before_relaxation": {"space_group": "P-1", "cell": {"a": 7.007, "b": 13.88, "c": 14.702, "alpha": 86.48, "beta": 88.99, "gamma": 83.46}, "sites": [["Ba", "2i", 0.0414, 0.1458, 0.2423], ["Ba", "2i", 0.0496, 0.6409, 0.242], ["Ba", "2i", 0.2122, 0.9055, 0.4539], ["Ba", "2i", 0.2159, 0.408, 0.4531], ["Ba", "2i", 0.428, 0.8879, 0.175], ["Ba", "2i", 0.4365, 0.3904, 0.172], ["Al", "2i", 0.0504, 0.5927, 0.965], ["Al", "2i", 0.0606, 0.1786, 0.9574], ["Al", "2i", 0.2824, 0.6418, 0.6267], ["Al", "2i", 0.2862, 0.1408, 0.6279], ["B", "2i", 0.0008, 0.6096, 0.7693], ["B", "2i", 0.009, 0.1146, 0.7731], ["B", "2i", 0.1579, 0.671, 0.4459], ["B", "2i", 0.1603, 0.1692, 0.4467], ["B", "2i", 0.2328, 0.3674, 0.932], ["B", "2i", 0.2532, 0.8631, 0.9257], ["B", "2i", 0.4165, 0.4451, 0.6478], ["B", "2i", 0.4184, 0.1189, 0.0344], ["B", "2i", 0.4239, 0.6253, 0.0346], ["B", "2i", 0.4251, 0.9444, 0.6487], ["B", "2i", 0.4297, 0.7249, 0.3384], ["B", "2i", 0.431, 0.2268, 0.3397], ["B", "2i", 0.4791, 0.3731, 0.8033], ["B", "2i", 0.4978, 0.1275, 0.1992], ["O", "2i", 0.0455, 0.3628, 0.1416], ["O", "2i", 0.0495, 0.8474, 0.1429], ["O", "2i", 0.0704, 0.8541, 0.9475], ["O", "2i", 0.0718, 0.5944, 0.4251], ["O", "2i", 0.0781, 0.0927, 0.4229], ["O", "2i", 0.0804, 0.3062, 0.963], ["O", "2i", 0.0959, 0.9496, 0.2626], ["O", "2i", 0.1057, 0.45, 0.2699], ["O", "2i", 0.1167, 0.4602, 0.9514], ["O", "2i", 0.1481, 0.6542, 0.7271], ["O", "2i", 0.1618, 0.1524, 0.731], ["O", "2i", 0.1637, 0.197, 0.5353], ["O", "2i", 0.1713, 0.7014, 0.5326], ["O", "2i", 0.2299, 0.7291, 0.3744], ["O", "2i", 0.2335, 0.2306, 0.3796], ["O", "2i", 0.2888, 0.6241, 0.9712], ["O", "2i", 0.2939, 0.117, 0.9666], ["O", "2i", 0.2939, 0.3541, 0.84], ["O", "2i", 0.3095, 0.8564, 0.8363], ["O", "2i", 0.3438, 0.5227, 0.5926], ["O", "2i", 0.3489, 0.0215, 0.5949], ["O", "2i", 0.373, 0.1035, 0.1245], ["O", "2i", 0.3898, 0.5997, 0.1251], ["O", "2i", 0.3916, 0.869, 0.9908], ["O", "2i", 0.3989, 0.3515, 0.9935], ["O", "2i", 0.407, 0.2103, 0.2415], ["O", "2i", 0.4196, 0.7079, 0.2417], ["O", "2i", 0.4431, 0.8547, 0.616], ["O", "2i", 0.448, 0.356, 0.6131], ["O", "2i", 0.4587, 0.4586, 0.7366], ["O", "2i", 0.4843, 0.9577, 0.7363], ["O", "2i", 0.4966, 0.8169, 0.3523], ["O", "2i", 0.4998, 0.6813, 0.6508]]}}, "values": {"volume_Å3_per_atom": 12.36, "density_g_per_cm3": 3.8, "formation_energy_eV_per_atom": -2.998, "cohesive_energy_eV_per_atom": 6.69, "band_gap_eV": 5.11, "least_direct_gap_eV": 5.11, "magnetic_order": "none"}, "measured": ["The calculation began from the structure of COD 1560698 (Chen et al., Journal of Solid State Chemistry, 2016, doi:10.1016/j.jssc.2016.10.014)."], "notes_on_the_results": {"notes": ["Relaxed Ba₆Al₄(B₆O₁₃)(B₆O₁₄)(BO₃)₂: space group P-1, 114 atoms in the primitive cell, 12.36 Å³ per atom, 3.80 g/cm³", "Neighbours: Ba1 and Ba2 have 9 O at 2.63 to 3.27 Å [1 more O at 3.44 to 3.52 Å]. Ba3 and Ba4 have 10 O at 2.66 to 3.39 Å [more O from 3.92 Å]. Ba5 has 9 O at 2.62 to 3.15 Å [1 more O at 3.63 Å]. Ba6 has 9 O (8 at 2.67 to 2.89 and 1 at 3.26 Å) [1 more O at 3.72 Å]. Al1 has 5 O at 1.77 to 1.96 Å. Al2, Al3 and Al4 have 4 O at 1.72 to 1.77 Å [AlO₄ tetrahedron, angles 103 to 117°]. B1, B2, B3, B4, B6, B7, B8, B9 and B10 have 3 O at 1.34 to 1.41 Å. B5, B11, B12, B13 and B14 have 4 O at 1.43 to 1.50 Å. O1, O20 and O21 have 1 B at 1.35 to 1.40 Å, 1 Al at 1.77 Å (B–O–Al 124 to 132°) and 2 Ba (1 at 2.84 to 2.92 and 1 at 3.27 to 3.39 Å). O2, O10, O11 and O12 have 1 B at 1.38 to 1.41 Å, 1 Al at 1.72 to 1.75 Å (B–O–Al 130 to 136°) and 2 Ba at 2.82 to 3.26 Å. O3, O13, O16 and O17 have 1 B at 1.34 to 1.38 Å, 1 Al at 1.73 to 1.78 Å (B–O–Al 126 to 138°) and 1 Ba at 2.80 to 3.01 Å. O4, O5, O7 and O8 have 1 B at 1.34 to 1.35 Å and 3 Ba at 2.63 to 2.94 Å. O6 has 1 B at 1.50 Å, 2 Al at 1.76 and 1.96 Å and 1 Ba at 3.19 Å. O9 has 1 B at 1.49 Å and 2 Al at 1.87 Å. O14, O15, O22, O23, O26 and O27 have 2 B at 1.37 to 1.50 Å (120 to 129° apart) and 2 Ba at 2.62 to 3.01 Å. O18, O19, O24, O25, O28, O29, O30 and O31 have 2 B at 1.36 to 1.49 Å (117 to 125° apart) and 1 Ba at 2.70 to 2.92 Å. O32 and O33 have 1 B at 1.43 to 1.44 Å, 1 Al at 1.73 to 1.74 Å (B–O–Al 136 to 137°) and 2 Ba at 2.68 to 2.75 Å. The shortest Al–Al distance is 2.86 Å, Ba–B 3.14 Å, Ba–Al 3.52 Å and Ba–Ba 3.97 Å.", "Formation energy: −2.998 eV per atom, from bcc Ba (space group Im-3m), fcc Al (space group Fm-3m), α-rhombohedral B (space group R-3m) and O₂ molecules.", "Magnetism: no moments survive from a start with parallel spins.", "Band gap (r²SCAN+rVV10): 5.11 eV, direct, at Γ."]}, "run_times": {"this_calculation": ["The learned potential PET-MAD, first guess at the structure, which DFT may not use (114 atoms): 1.8 min on 4 vCPUs (AMD EPYC).", "r²SCAN+rVV10 single point, 2 runs (114 atoms): 49 s (8 k-points, spin-polarised) and 65 s (32 k-points) on 16 vCPUs (AMD EPYC).", "r²SCAN+rVV10 relaxation (114 atoms, 8 k-points, 8 steps): 63 s on 16 vCPUs (AMD EPYC).", "r²SCAN+rVV10 single point with band energies, 2 runs (114 atoms, 8 k-points): 43 s (bands at 7 k-points) and 93 s (bands at 42 k-points) on 16 vCPUs (AMD EPYC).", "Together these used 91 vCPU-minutes."]}}